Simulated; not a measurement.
{"material": "GaN/In₀.₂₅Al₀.₆₂₅Ga₀.₁₂₅N on GaN(0001)", "family": "junctions of wurtzite nitrides and oxides", "design": {"substrate": "GaN", "face": "0001", "first": "GaN", "second": "In0.25Al0.625Ga0.125N"}, "junction": "GaN/In₀.₂₅Al₀.₆₂₅Ga₀.₁₂₅N on GaN(0001)", "substrate": "GaN", "face": "0001", "method": "VASP 6.6.1, with our DFT code for larger cells. Each layer is strained to the substrate's lattice and relaxed in r²SCAN+rVV10. Its band edges are HSE06's, plus the shift that spin–orbit coupling gives the valence edge in r²SCAN. A superlattice of the two, relaxed in r²SCAN, lines them up. An alloy's conduction edge is the centre of its lowest unfolded valley. For the second layer, our DFT code then relaxed the small cell and several random ones of 256 atoms in r²SCAN+rVV10, under the same strain, and calculated their levels in HSE06. The random cells' mean edges take the place of the small cell's. They are lined up with that cell by the mean potential at their atoms. The two programs' energies are matched at the small cell's highest filled and lowest empty levels, and our DFT code's unfolded weights are scaled to match VASP's in the small cell. The superlattice, the spin–orbit shift and the structures that are shown are the small cell's.", "check_against_measurements": {"summary": "Against ten measured wurtzite junctions, all with GaN or ZnO as one side, changes in the barrier for holes were worse than predicting none. That comes from ScAlN on GaN, which missed a second-hand value (Jin et al., 2020, as quoted by Lonergan et al., 2026) by 0.79 eV. Our DFT code gives the same barrier within 0.01, and the cause is unchecked. Scandium was left out of these rules after that was seen. The other nine missed by 0.07 on average, where their measured barriers average only 0.11 and none is over 0.25, so they miss the bar too. Of four barriers for electrons, two came out at about half the measured value, and one at over twice it. Larger barriers are unchecked, and the gaps weren't scored.", "properties": {"barrier for electrons": {"bar": "missed, with only four measured junctions against the six needed, which were 0.18 eV off on barriers that average 0.33", "least_change_taken_as_resolved": "0.35 eV"}, "barrier for holes": {"bar": "missed, with an error in a change of 0.25 eV, or 0.09 without one junction with scandium, where predicting no change has 0.17 and the bar is half of that", "least_change_taken_as_resolved": "0.35 eV"}}, "failed": {"barrier for holes, counting one junction with scandium, which was then left out of the family": "an error in a change of 0.25 eV, against a bar of 0.09 and 0.17 for predicting no change"}}, "limits": "The atoms are at rest and the interfaces abrupt. Each layer is taken as coherent and uniform, whether or not it could be grown so. This method's gaps are mostly too small, by up to about 0.3 eV in cubic III–V compounds, 0.5 in cubic II–VI ones and 0.9 in ZnO, so it can close a narrow gap that is really open. On this polar face the layers' polarisation gives them fields. The barriers are the steps at the interfaces, without those. In the second layer, the small cell lines indium up in a chain, which tends to lift and split its top valence levels. That is why the edges are from larger cells. The splitting and the structures that are shown, the superlattice's too, have the chain, and aren't the random alloy's. The random cells' standard errors are only from the scatter between them, and their edges aren't known to have converged with their size. In the second layer, the highest level of some random cells is a tail state with little of Γ's weight, and their band itself lies lower. The line-up is the mean over two cuts of the alloy's cell, of which the first is shown. The check against measurements was made without the larger cells, so it doesn't test that step.", "definition": "A barrier is the step in energy that a carrier meets in passing from the first layer into the second, as the mean of the superlattice's two interfaces. For electrons it is the second layer's conduction edge less the first's, and for holes the first layer's valence edge less the second's.", "barriers_eV": {"HSE06": {"electrons": -0.067, "holes": 0.226}, "HSE06 with spin–orbit coupling": {"electrons": -0.067, "holes": 0.229}}, "alignment_as_calculated": "of type II, with electrons in the second layer and holes in the first, whose edges lie 3.16 eV apart, though its smaller barrier is near enough to zero for the method's error to change the type", "fields_along_0001_in_the_superlattices_layers_MV_per_cm": [0.2, 0.4], "first_layer": {"material": "GaN", "cell": "four atoms", "unstrained_a_by_Vegards_law_A": 3.182, "mean_strain_in_plane_percent": 0.0, "strain_along_growth_axis_percent": -0.0, "mean_tensile_stress_in_plane_GPa": 0.0, "mean_bond_lengths_A": {"Ga–N": 1.947}, "band_gap_eV": {"HSE06": 3.224, "HSE06 with spin–orbit coupling": 3.223}, "HSE06_valleys_above_conduction_edge_eV": {"Γ": [-0.0], "U": [2.18, 2.18, 2.18], "K": [3.11], "M": [3.15, 3.15, 3.15]}, "r2SCAN_splitting_of_top_two_valence_bands_eV": 0.004, "structure_before_relaxing": {"cell_A": [[3.182, 0.0, 0.0], [-1.591, 2.756, 0.0], [0.0, 0.0, 5.181]], "symbols": ["Ga", "N", "Ga", "N"], "positions_A": [[0.0, 1.837, 1.295], [0.0, 1.837, 3.238], [1.591, 0.919, 3.886], [1.591, 0.919, 0.648]]}, "structure_after_relaxing": {"cell_A": [[3.182, 0.0, 0.0], [-1.591, 2.756, 0.0], [0.0, 0.0, 5.181]], "symbols": ["Ga", "N", "Ga", "N"], "positions_A": [[0.0, 1.837, 1.291], [0.0, 1.837, 3.243], [1.591, 0.919, 3.881], [1.591, 0.919, 0.652]]}}, "second_layer": {"material": "In0.25Al0.625Ga0.125N", "cell": "one special quasirandom structure of 32 atoms, and 12 random cells of 256 for its edges", "unstrained_a_by_Vegards_law_A": 3.222, "mean_strain_in_plane_percent": -1.24, "strain_along_growth_axis_percent": 1.15, "mean_tensile_stress_in_plane_GPa": -4.6, "mean_bond_lengths_A": {"Al–N": 1.905, "Ga–N": 1.951, "In–N": 2.096}, "band_gap_eV": {"HSE06": 3.384, "HSE06 with spin–orbit coupling": 3.385}, "standard_errors_of_the_random_cells_mean_eV": {"valence_edge": 0.013, "conduction_edge": 0.004, "gap": 0.016}, "small_cells_HSE06_valleys_above_its_own_conduction_edge_eV": {"Γ": [0.0], "U": [1.9, 1.97, 1.91], "K": [2.38], "M": [2.84, 2.82, 2.78]}, "small_cells_r2SCAN_splitting_of_top_two_valence_bands_by_strain_and_its_low_symmetry_eV": 0.14, "small_cells_own_highest_level_above_the_valence_edge_eV": 0.1, "structure_before_relaxing": {"cell_A": [[6.364, 0.0, 0.0], [-3.182, 5.511, 0.0], [0.0, 0.0, 10.442]], "symbols": ["In", "N", "Al", "N", "Al", "N", "Al", "N", "Al", "N", "In", "N", "Ga", "N", "Al", "N", "In", "N", "Al", "N", "Al", "N", "Al", "N", "Al", "N", "Ga", "N", "In", "N", "Al", "N"], "positions_A": [[0.0, 1.837, 1.305], [0.0, 1.837, 3.263], [1.591, 0.919, 3.916], [1.591, 0.919, 0.653], [0.0, 1.837, 6.526], [0.0, 1.837, 8.484], [1.591, 0.919, 9.137], [1.591, 0.919, 5.874], [-1.591, 4.593, 1.305], [-1.591, 4.593, 3.263], [0.0, 3.674, 3.916], [0.0, 3.674, 0.653], [-1.591, 4.593, 6.526], [-1.591, 4.593, 8.484], [0.0, 3.674, 9.137], [0.0, 3.674, 5.874], [3.182, 1.837, 1.305], [3.182, 1.837, 3.263], [4.773, 0.919, 3.916], [4.773, 0.919, 0.653], [3.182, 1.837, 6.526], [3.182, 1.837, 8.484], [4.773, 0.919, 9.137], [4.773, 0.919, 5.874], [1.591, 4.593, 1.305], [1.591, 4.593, 3.263], [3.182, 3.674, 3.916], [3.182, 3.674, 0.653], [1.591, 4.593, 6.526], [1.591, 4.593, 8.484], [3.182, 3.674, 9.137], [3.182, 3.674, 5.874]]}, "structure_after_relaxing": {"cell_A": [[6.364, 0.0, 0.0], [-3.182, 5.511, 0.0], [0.0, 0.0, 10.483]], "symbols": ["In", "N", "Al", "N", "Al", "N", "Al", "N", "Al", "N", "In", "N", "Ga", "N", "Al", "N", "In", "N", "Al", "N", "Al", "N", "Al", "N", "Al", "N", "Ga", "N", "In", "N", "Al", "N"], "positions_A": [[0.012, 1.807, 1.306], [0.01, 1.697, 3.424], [1.58, 0.903, 4.015], [1.602, 0.777, 0.45], [-0.013, 1.819, 6.591], [-0.009, 1.831, 8.522], [1.593, 0.907, 9.081], [1.589, 0.941, 5.948], [-1.606, 4.619, 1.224], [-1.682, 4.728, 3.145], [-0.011, 3.719, 3.932], [-0.009, 3.803, 0.622], [-1.605, 4.581, 6.613], [-1.605, 4.574, 8.565], [-0.017, 3.672, 9.186], [-0.094, 3.58, 6.035], [3.168, 1.82, 1.341], [3.174, 1.791, 3.473], [4.786, 0.921, 3.985], [4.76, 0.797, 0.498], [3.199, 1.839, 6.534], [3.185, 1.847, 8.481], [4.763, 0.917, 9.135], [4.78, 1.04, 5.882], [1.604, 4.616, 1.216], [1.686, 4.715, 3.162], [3.198, 3.713, 3.898], [3.189, 3.791, 0.6], [1.621, 4.588, 6.622], [1.59, 4.573, 8.721], [3.189, 3.668, 9.189], [3.286, 3.59, 5.848]]}}, "superlattice_before_relaxing": {"cell_A": [[6.364, 0.0, 0.0], [-3.182, 5.511, 0.0], [0.0, 0.0, 31.267]], "symbols": ["Ga", "N", "Ga", "N", "Ga", "N", "Ga", "N", "Ga", "N", "Ga", "N", "Ga", "N", "Ga", "N", "Ga", "N", "Ga", "N", "Ga", "N", "Ga", "N", "Ga", "N", "Ga", "N", "Ga", "N", "Ga", "N", "Ga", "N", "Ga", "N", "Ga", "N", "Ga", "N", "Ga", "N", "Ga", "N", "Ga", "N", "Ga", "N", "In", "N", "Al", "N", "Al", "N", "Al", "N", "Al", "N", "In", "N", "Ga", "N", "Al", "N", "In", "N", "Al", "N", "Al", "N", "Al", "N", "Al", "N", "Ga", "N", "In", "N", "Al", "N", "In", "N", "Al", "N", "Al", "N", "In", "N", "In", "N", "Al", "N", "Al", "N", "Ga", "N"], "positions_A": [[0.0, 1.837, 1.291], [-0.0, 1.837, 3.243], [1.591, 0.919, 3.881], [1.591, 0.919, 0.652], [0.0, 1.837, 6.471], [-0.0, 1.837, 8.423], [1.591, 0.919, 9.062], [1.591, 0.919, 5.833], [0.0, 1.837, 11.652], [-0.0, 1.837, 13.604], [1.591, 0.919, 14.243], [1.591, 0.919, 11.014], [-1.591, 4.593, 1.291], [-1.591, 4.593, 3.243], [-0.0, 3.674, 3.881], [0.0, 3.674, 0.652], [-1.591, 4.593, 6.471], [-1.591, 4.593, 8.423], [-0.0, 3.674, 9.062], [0.0, 3.674, 5.833], [-1.591, 4.593, 11.652], [-1.591, 4.593, 13.604], [-0.0, 3.674, 14.243], [0.0, 3.674, 11.014], [3.182, 1.837, 1.291], [3.182, 1.837, 3.243], [4.773, 0.919, 3.881], [4.773, 0.919, 0.652], [3.182, 1.837, 6.471], [3.182, 1.837, 8.423], [4.773, 0.919, 9.062], [4.773, 0.919, 5.833], [3.182, 1.837, 11.652], [3.182, 1.837, 13.604], [4.773, 0.919, 14.243], [4.773, 0.919, 11.014], [1.591, 4.593, 1.291], [1.591, 4.593, 3.243], [3.182, 3.674, 3.881], [3.182, 3.674, 0.652], [1.591, 4.593, 6.471], [1.591, 4.593, 8.423], [3.182, 3.674, 9.062], [3.182, 3.674, 5.833], [1.591, 4.593, 11.652], [1.591, 4.593, 13.604], [3.182, 3.674, 14.243], [3.182, 3.674, 11.014], [0.012, 1.807, 16.848], [0.01, 1.697, 18.966], [1.58, 0.903, 19.557], [1.602, 0.777, 15.992], [-0.013, 1.819, 22.134], [-0.009, 1.831, 24.065], [1.593, 0.907, 24.623], [1.589, 0.941, 21.491], [-1.606, 4.619, 16.767], [-1.682, 4.728, 18.687], [-0.011, 3.719, 19.474], [-0.009, 3.803, 16.165], [-1.605, 4.581, 22.156], [-1.605, 4.574, 24.107], [-0.017, 3.672, 24.728], [-0.094, 3.58, 21.578], [3.168, 1.82, 16.883], [3.174, 1.791, 19.016], [4.786, 0.921, 19.527], [4.76, 0.797, 16.041], [3.199, 1.839, 22.076], [3.185, 1.847, 24.024], [4.763, 0.917, 24.677], [4.78, 1.04, 21.424], [1.604, 4.616, 16.759], [1.686, 4.715, 18.704], [3.198, 3.713, 19.441], [3.189, 3.791, 16.143], [1.621, 4.588, 22.165], [1.59, 4.573, 24.264], [3.189, 3.668, 24.731], [3.286, 3.59, 21.391], [0.012, 1.807, 27.331], [0.01, 1.697, 29.449], [1.58, 0.903, 30.04], [1.602, 0.777, 26.475], [-1.606, 4.619, 27.249], [-1.682, 4.728, 29.17], [-0.011, 3.719, 29.957], [-0.009, 3.803, 26.648], [3.168, 1.82, 27.366], [3.174, 1.791, 29.498], [4.786, 0.921, 30.01], [4.76, 0.797, 26.523], [1.604, 4.616, 27.242], [1.686, 4.715, 29.187], [3.198, 3.713, 29.924], [3.189, 3.791, 26.626]]}, "superlattice_after_relaxing": {"cell_A": [[6.364, 0.0, 0.0], [-3.182, 5.511, 0.0], [0.0, 0.0, 31.267]], "symbols": ["Ga", "N", "Ga", "N", "Ga", "N", "Ga", "N", "Ga", "N", "Ga", "N", "Ga", "N", "Ga", "N", "Ga", "N", "Ga", "N", "Ga", "N", "Ga", "N", "Ga", "N", "Ga", "N", "Ga", "N", "Ga", "N", "Ga", "N", "Ga", "N", "Ga", "N", "Ga", "N", "Ga", "N", "Ga", "N", "Ga", "N", "Ga", "N", "In", "N", "Al", "N", "Al", "N", "Al", "N", "Al", "N", "In", "N", "Ga", "N", "Al", "N", "In", "N", "Al", "N", "Al", "N", "Al", "N", "Al", "N", "Ga", "N", "In", "N", "Al", "N", "In", "N", "Al", "N", "Al", "N", "In", "N", "In", "N", "Al", "N", "Al", "N", "Ga", "N"], "positions_A": [[-0.002, 1.807, 1.29], [-0.0, 1.824, 3.24], [1.596, 0.923, 3.879], [1.589, 0.895, 0.611], [0.001, 1.838, 6.46], [0.002, 1.837, 8.408], [1.591, 0.921, 9.052], [1.595, 0.922, 5.826], [0.001, 1.85, 11.64], [0.001, 1.857, 13.595], [1.596, 0.904, 14.176], [1.591, 0.922, 11.003], [-1.607, 4.597, 1.326], [-1.601, 4.595, 3.263], [0.0, 3.668, 3.866], [-0.001, 3.676, 0.793], [-1.588, 4.594, 6.458], [-1.589, 4.597, 8.406], [0.002, 3.675, 9.038], [0.001, 3.673, 5.819], [-1.587, 4.587, 11.621], [-1.586, 4.578, 13.561], [0.004, 3.698, 14.251], [0.002, 3.676, 10.981], [3.182, 1.833, 1.241], [3.182, 1.838, 3.209], [4.769, 0.922, 3.88], [4.773, 0.894, 0.605], [3.183, 1.836, 6.471], [3.183, 1.836, 8.416], [4.776, 0.921, 9.052], [4.771, 0.922, 5.826], [3.185, 1.848, 11.632], [3.185, 1.854, 13.582], [4.772, 0.903, 14.183], [4.777, 0.922, 11.002], [1.605, 4.598, 1.325], [1.6, 4.595, 3.262], [3.182, 3.665, 3.889], [3.181, 3.691, 0.619], [1.59, 4.594, 6.458], [1.592, 4.597, 8.406], [3.184, 3.677, 9.039], [3.183, 3.67, 5.833], [1.592, 4.587, 11.62], [1.591, 4.579, 13.561], [3.184, 3.693, 14.232], [3.184, 3.678, 10.982], [0.006, 1.808, 16.878], [0.009, 1.691, 18.995], [1.58, 0.9, 19.58], [1.602, 0.768, 16.076], [-0.013, 1.817, 22.15], [-0.01, 1.831, 24.072], [1.591, 0.909, 24.63], [1.588, 0.94, 21.508], [-1.605, 4.612, 16.82], [-1.683, 4.717, 18.729], [-0.012, 3.71, 19.506], [0.004, 3.815, 16.235], [-1.606, 4.581, 22.171], [-1.607, 4.577, 24.114], [-0.021, 3.674, 24.725], [-0.095, 3.577, 21.602], [3.18, 1.822, 16.904], [3.176, 1.785, 19.039], [4.786, 0.92, 19.559], [4.767, 0.768, 16.088], [3.196, 1.835, 22.095], [3.181, 1.848, 24.031], [4.761, 0.919, 24.676], [4.778, 1.04, 21.448], [1.61, 4.61, 16.833], [1.688, 4.709, 18.758], [3.201, 3.702, 19.477], [3.183, 3.804, 16.196], [1.619, 4.586, 22.177], [1.588, 4.574, 24.269], [3.187, 3.67, 24.729], [3.286, 3.585, 21.418], [0.005, 1.816, 27.319], [-0.0, 1.71, 29.437], [1.578, 0.904, 29.986], [1.6, 0.784, 26.479], [-1.609, 4.62, 27.237], [-1.685, 4.721, 29.151], [-0.001, 3.735, 29.946], [-0.014, 3.808, 26.634], [3.169, 1.831, 27.357], [3.179, 1.807, 29.489], [4.783, 0.901, 29.976], [4.756, 0.805, 26.514], [1.601, 4.619, 27.214], [1.681, 4.716, 29.14], [3.179, 3.734, 29.912], [3.188, 3.796, 26.612]]}, "run_times": ["r²SCAN+rVV10 relaxation of the 32-atom cell in our DFT code (32 atoms): 21 s on 16 vCPUs (Intel Xeon).", "HSE06 levels of the 32-atom cell in our DFT code (32 atoms): 28 s on 16 vCPUs (Intel Xeon).", "r²SCAN+rVV10 relaxation of a random cell of 256 atoms in our DFT code, 12 runs (256 atoms): 125 to 419 s each on 32 vCPUs (AMD EPYC, Intel Xeon).", "HSE06 levels of a random cell of 256 atoms in our DFT code, 6 runs (256 atoms): 114 to 292 s each on 32 vCPUs (AMD EPYC, Intel Xeon).", "HSE06 levels of a random cell of 256 atoms in our DFT code, 6 runs (256 atoms): 14 to 18 s each on one H100."]}